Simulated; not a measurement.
{"formula": "Mn2P3O10", "space_group": "P-1", "property": "orbital make-up of the electronic states", "method": {"name": "r²SCAN+U (U = 1.7 eV on Mn), with Löwdin's projections of the states", "program": "our DFT code", "known_error": "In our tests on eleven compounds of Cr to Ni, VASP's U, which acts on other orbitals than our DFT code's, gave the d states 1 to 9 points more of the valence edge, in one made the lowest empty state another band's, and moved the d states' centre up by up to 0.4 eV and the anion's p down by up to 0.6 in the five where those were compared, while another choice of orbitals often changes a share by 10 to 60% of itself."}, "notes": ["Our DFT code projects the states on free atoms' orbitals, made orthogonal by Löwdin's method, and our own script averages over energy, so counts and shares are approximate.", "A shell's centre is the mean energy of the middle 80% of its filled states, over all its element's atoms, and its marks are the means around their 10% and 90% points. Its count includes its share of the bonds, so a formally empty shell has one too.", "What a shell has below the lowest energy that is counted, as in the 2s bands of N, O and F, is left out, so its count can be short.", "Energies are from the valence-band top, and states are counted down to −12 eV. A shell may have gaps between its marks, so its centre is a mean and needn't be a level. Weight in a distant band can pull a mark far out, and the centre too.", "The U lowers the filled states of the shell that it acts on and raises the empty ones, so these figures depend on its size.", "The shares of the highest filled and the lowest empty state are means over any states that are degenerate with them. Those within 0.3 eV can differ, since a flatter band nearby can outweigh that state.", "The rest of the states lies in shells that aren't named, such as most elements' outer s, or in no orbital, as between the atoms. Most metals' empty p shells aren't projected on, so their neighbours' counts and shares take in part of that weight.", "The remaining notes are on the crystal's structure and ground state.", "In our tests on oxides, the gap in r²SCAN with a U missed measured ones by 0.5 eV on average, and was about as often too wide as too narrow.", "r²SCAN+U can choose the wrong magnetic order, or give one to a crystal that really has none."], "caution": "The crystal's structure or ground state is in some doubt; see the notes after the results.", "structure": {"cell": {"a": 7.788, "b": 8.437, "c": 8.474, "alpha": 62.84, "beta": 70.95, "gamma": 72.27}, "sites": [["Mn", "2i", 0.0164, 0.2117, 0.2359], ["Mn", "2i", 0.48, 0.7411, 0.7995], ["P", "2i", 0.1887, 0.1017, 0.5668], ["P", "2i", 0.2262, 0.1051, 0.8894], ["P", "2i", 0.2949, 0.4064, 0.9059], ["O", "2i", 0.0273, 0.1809, 0.4743], ["O", "2i", 0.0732, 0.1196, 0.0495], ["O", "2i", 0.1269, 0.1743, 0.7271], ["O", "2i", 0.1332, 0.5369, 0.8329], ["O", "2i", 0.207, 0.8917, 0.6629], ["O", "2i", 0.2466, 0.3024, 0.1183], ["O", "2i", 0.3501, 0.2515, 0.8278], ["O", "2i", 0.3505, 0.9268, 0.9138], ["O", "2i", 0.3687, 0.1576, 0.455], ["O", "2i", 0.4666, 0.4795, 0.8585]], "relaxed_in": "r²SCAN+U (U = 1.7 eV on Mn)", "starting_structure": "a calculated one from the Materials Project"}, "values": {"filled_shells": {"Mn 3d": {"electrons_per_atom": 5.0, "centre_eV": -2.71, "lower_mark_eV": -5.9, "upper_mark_eV": -0.5}, "P 3p": {"electrons_per_atom": 1.1, "centre_eV": -6.26, "lower_mark_eV": -9.9, "upper_mark_eV": -2.9}, "O 2p": {"electrons_per_atom": 5.0, "centre_eV": -3.82, "lower_mark_eV": -7.6, "upper_mark_eV": -1.4}}, "shares_within_0.3_eV_of_the_valence_band_top_percent": {"Mn 3d": 53, "O 2p": 42, "P 3p": 1, "the rest": 4}, "shares_within_0.3_eV_of_the_conduction_band_bottom_percent": {"Mn 3d": 55, "O 2p": 36, "P 3p": 2, "the rest": 7}, "shares_of_the_highest_filled_state_percent": {"Mn 3d": 50, "O 2p": 45, "P 3p": 1, "the rest": 4}, "shares_of_the_lowest_empty_state_percent": {"Mn 3d": 57, "O 2p": 33, "P 3p": 2, "the rest": 8}, "other_spins_edge_below_the_valence_band_top_eV": 1.18, "other_spins_edge_above_the_conduction_band_bottom_eV": 2.28, "top_and_bottom_have_opposite_spins": false}, "ground_state": {"method": "r²SCAN+U", "program": "our DFT code", "energy_above_hull_meV_per_atom": 43, "magnetic_order": "ferromagnetic"}, "notes_on_the_results": {"notes": ["The remaining notes are on the crystal's structure and ground state.", "The crystal's relaxation began in space group C2/c with 30 atoms in the primitive cell, and didn't keep that symmetry.", "The electrons with a U may settle in several states, and this is the lowest that a search found in this cell."]}, "run_times": {"this_property": ["Our DFT code, r²SCAN+U single point with density of states (60 atoms, 3×3×3 k-mesh, 210-point k-mesh for the density of states, spin-polarised): 7.7 min on 16 vCPUs (AMD EPYC)."]}}